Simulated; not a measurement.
{"formula": "C8H22Br2Si3", "space_group": "C2/c", "property": "relaxed structure and formation energy", "method": {"name": "r²SCAN+rVV10", "program": "dft", "known_error": "On molecular and organic crystals with hydrogen in our tests, none with a Hubbard U, it put 14 formation energies 0.1 eV per atom below their measured enthalpies, and made volumes 5% too small, on average. Its competing phases and elements may have used any of our builds. Put on one zero, their energies agreed within 0.13 meV per atom in nine of ten, but about one magnetic run in fifty ended in another state."}, "notes": ["The hull is built from a list of measured and predicted phases of these elements, in the same method. Most of those were relaxed by a learned potential and then loosely by DFT, which in a few left the potential's cell as it was.", "The formation energy leaves out zero-point energy, which matters with so much hydrogen.", "The cohesive energy is relative to free atoms, and not to free molecules.", "An organic compound can lie far above the hull and still keep, since its bonds change only over high barriers.", "The groups are judged by their atoms' distances, and leave out bonds to metals.", "A label such as Si1 counts that element's sites, in the structure's order.", "Our list of phases has no other structure of this formula, so none was compared.", "In a crystal of molecules, the gap in r²SCAN+rVV10 was typically 35 to 45% narrower than by G₀W₀ in our tests."], "values": {"formation_energy_eV_per_atom": -0.189, "energy_above_hull_meV_per_atom": 124, "cohesive_energy_eV_per_atom": 3.92, "band_gap_eV": 4.07, "gap_is_direct": false, "least_direct_gap_eV": 4.11, "density_g_per_cm3": 1.61, "volume_Å3_per_atom": 10.7, "magnetic_order": "none", "covalent_groups_of_non_metals_per_formula_unit": {"C8H22Br2Si3": 1}, "dimensions_of_bonding": 0, "is_polar": false, "nearest_neighbours_Å": {"C–H": 1.09, "Si–C": 1.87, "C–Br": 1.98}, "neighbours": {"Si1": "2 C at 1.89 Å (106° apart) and 2 Si at 2.36 Å", "Si2": "3 C (1 at 1.87 and 2 at 1.88 Å) and 1 Si at 2.36 Å [SiC₃, with angles of 109, 110 and 111°]", "C1": "2 H at 1.09 Å (109° apart), 1 Si at 1.89 Å and 1 Br at 1.98 Å (Si–C–Br 111°)", "C2, C3 and C4": "3 H at 1.09 to 1.10 Å and 1 Si at 1.87 to 1.88 Å", "H1, H2, H3, H4, H5, H6, H7, H8, H9, H10 and H11": "1 C at 1.09 to 1.10 Å", "Br": "1 C at 1.98 Å"}, "lowest_mixture_of_other_formulas": [{"formula": "CH4", "space_group": "I-43m", "share_of_atoms": 0.714, "formation_energy_eV_per_atom": -0.258, "structure_is_from": "the Materials Project"}, {"formula": "SiCH2Br2", "space_group": "P-1", "share_of_atoms": 0.171, "formation_energy_eV_per_atom": -0.536, "structure_is_by_analogy": true}, {"formula": "SiC", "space_group": "P6_3mc", "share_of_atoms": 0.114, "formation_energy_eV_per_atom": -0.324, "structure_is_from": "the Materials Project"}], "energy_above_that_mixture_meV_per_atom": 124}, "structure": {"cell": {"a": 17.153, "b": 7.749, "c": 11.953, "beta": 109.41}, "sites": [["Si", "4e", 0, 0.227, 0.25], ["Si", "8f", 0.1175, 0.0543, 0.272], ["C", "8f", 0.0105, 0.3744, 0.3801], ["C", "8f", 0.0797, 0.1258, 0.6614], ["C", "8f", 0.1602, 0.034, 0.9263], ["C", "8f", 0.2, 0.1803, 0.237], ["H", "8f", 0.01, 0.3075, 0.4599], ["H", "8f", 0.037, 0.4743, 0.1411], ["H", "8f", 0.0314, 0.202, 0.679], ["H", "8f", 0.0542, 0.073, 0.5718], ["H", "8f", 0.1301, 0.213, 0.6628], ["H", "8f", 0.1136, 0.1049, 0.9517], ["H", "8f", 0.1763, 0.2465, 0.1516], ["H", "8f", 0.1846, 0.0694, 0.4907], ["H", "8f", 0.2106, 0.1238, 0.932], ["H", "8f", 0.2257, 0.2775, 0.3055], ["H", "8f", 0.2501, 0.0947, 0.2343], ["Br", "8f", 0.1171, 0.5002, 0.9279]], "relaxed_in": "r²SCAN+rVV10", "before_relaxation": {"source": "a measured one from the Crystallography Open Database", "space_group": "C2/c", "cell": {"a": 17.403, "b": 7.853, "c": 12.392, "beta": 108.56}, "sites": [["Si", "4e", 0, 0.2328, 0.25], ["Si", "8f", 0.1157, 0.0663, 0.2659], ["C", "8f", 0.0127, 0.3758, 0.3767], ["C", "8f", 0.0812, 0.1159, 0.6643], ["C", "8f", 0.161, 0.0146, 0.9142], ["C", "8f", 0.193, 0.1929, 0.2247], ["H", "8f", 0.0147, 0.321, 0.44], ["H", "8f", 0.0295, 0.458, 0.137], ["H", "8f", 0.0439, 0.189, 0.68], ["H", "8f", 0.055, 0.071, 0.588], ["H", "8f", 0.1233, 0.183, 0.663], ["H", "8f", 0.127, 0.082, 0.937], ["H", "8f", 0.172, 0.239, 0.153], ["H", "8f", 0.1779, 0.081, 0.464], ["H", "8f", 0.204, 0.075, 0.918], ["H", "8f", 0.2111, 0.278, 0.274], ["H", "8f", 0.239, 0.124, 0.227], ["Br", "8f", 0.1123, 0.4901, 0.9145]]}}, "measured": ["The calculation began from the structure of COD 4111091 (Journal of the American Chemical Society, 2006, doi:10.1021/ja065037j)."], "notes_on_the_results": {"notes": ["DFT reaches this structure both by itself and after a learned potential has taken the relaxation's first steps. No distortion of lower symmetry was looked for, except any that an order of spins or orbitals brings, so the crystal may be unstable against one.", "Its volume ends 7% smaller than in the measured structure from which it began. The calculation leaves out thermal and zero-point expansion.", "The strongest bonds, judged by their lengths, form separate Si₃C₈H₂₂Br₂ groups, and the shortest contact between those is H–H at 2.23 Å. Between atoms other than H it is C–C at 3.58 Å.", "The formation energy is relative to diamond Si, graphite, H₂ molecules and solid Br₂.", "No moments survive from a start with parallel spins.", "The band gap is indirect, from Γ to the zone-boundary point k = (0.5, 0.5, −0.5). The least direct gap lies at the zone-boundary point k = (0.5, 0.5, −0.5). Here k is in the reciprocal axes of the conventional cell."]}, "run_times": {"relaxation_and_ground_state": ["The learned potential PET-MAD, first guess at the structure, which DFT may not use (70 atoms): 54 s on 4 vCPUs (AMD EPYC).", "r²SCAN+rVV10 single point, 2 runs (70 atoms, 15 k-points, spin-polarised): 12 to 13 s each on 16 vCPUs (AMD EPYC).", "r²SCAN+rVV10 relaxation, 4 runs (70 atoms): from 17 s (15 k-points, 8 steps) to 24 s (15 k-points, 11 steps) on 16 vCPUs (AMD EPYC), summing to 79 s.", "r²SCAN+rVV10 single point with band energies, 3 runs (70 atoms, 15 k-points): from 14 s (bands at 30 k-points) to 25 s (bands at 51 k-points) on 16 vCPUs (AMD EPYC), summing to 54 s.", "Together these used 46 vCPU-minutes."]}}